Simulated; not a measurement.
{"formula": "Sr3Co2O6", "space_group": "C2/m", "property": "electric field gradients and quadrupole couplings", "method": {"name": "r²SCAN+U (U = 2.3 eV on Co)", "program": "dft", "known_error": "In our tests on 74 crystals, none a known magnet or with a U, 83 quadrupole couplings lay typically 10% from the measured ones, but small ones can be far off, and in four salts with nearly degenerate d orbitals Fe's Mössbauer splittings were mostly 1.6 to 3 times too large."}, "notes": ["The gradients are for atoms at rest. Vzz is the tensor's principal value of largest size. A coupling is the size of eQVzz/h, for the isotope's tabulated quadrupole moment Q (Stone, IAEA, INDC(NDS)-0833, 2021). A site's number counts its element's sites in the structure's order.", "The gradients are those of the magnetic state, whose order, uneven filling of the orbitals or slight distortion can give a site a gradient or an asymmetry that the structure's symmetry forbids. Where it makes a site's atoms differ, the largest is given. An NQR line leaves out the hyperfine field of that order, which would split it.", "The remaining notes are on the crystal's structure and ground state.", "In our tests on oxides, the gap in r²SCAN with a U missed measured ones by 0.5 eV on average, and was about as often too wide as too narrow.", "r²SCAN+U can choose the wrong magnetic order, or give one to a crystal that really has none.", "With a U, an order of the d orbitals can distort a crystal far more than it really does."], "caution": "Some of these results are doubtful; see the notes after them.", "values": {"sites": {"Sr1": {"Vzz_1e21_V_per_m2": -7.35, "asymmetry": 0.18, "isotope": "87Sr", "quadrupole_coupling_size_MHz": 54.2, "highest_NQR_line_MHz": 9.01}, "Sr2": {"Vzz_1e21_V_per_m2": -4.92, "asymmetry": 0.47, "isotope": "87Sr", "quadrupole_coupling_size_MHz": 36.3, "highest_NQR_line_MHz": 5.94}, "Co": {"Vzz_1e21_V_per_m2": 15.6, "asymmetry": 0.01, "Vzz_axis": "at 19° to its shortest bond (to O)", "isotope": "59Co", "quadrupole_coupling_size_MHz": 158, "highest_NQR_line_MHz": 33.9}, "O1": {"Vzz_1e21_V_per_m2": 7.14, "asymmetry": 0.57, "isotope": "17O", "quadrupole_coupling_size_MHz": 4.42, "highest_NQR_line_MHz": 1.25}, "O2": {"Vzz_1e21_V_per_m2": 3.55, "asymmetry": 0.94, "isotope": "17O", "quadrupole_coupling_size_MHz": 2.2, "highest_NQR_line_MHz": 0.587}, "O3": {"Vzz_1e21_V_per_m2": 7.95, "asymmetry": 0.88, "isotope": "17O", "quadrupole_coupling_size_MHz": 4.92, "highest_NQR_line_MHz": 1.33}}}, "structure": {"cell": {"a": 20.342, "b": 4.006, "c": 3.732, "beta": 99.93}, "sites": [["Sr", "2a", 0, 0, 0], ["Sr", "4i", 0.1805, 0, 0.1768], ["Co", "4i", 0.3975, 0, 0.4116], ["O", "4i", 0.0884, 0, 0.5871], ["O", "4i", 0.3037, 0, 0.2939], ["O", "4i", 0.4197, 0, 0.9202]], "relaxed_in": "r²SCAN+U (U = 2.3 eV on Co)", "starting_structure": "a calculated one from the Alexandria database"}, "ground_state": {"method": "r²SCAN+U", "program": "dft", "energy_above_hull_meV_per_atom": 26, "magnetic_order": "antiferromagnetic"}, "notes_on_the_results": {"notes": ["By Löwdin's projections, Co's d orbitals hold 6.98 electrons, and dxy + dx²−y² − (dxz + dyz)/2 − dz² is +0.61, with z along the axis of Vzz. These counts move charge from anions to cations, so they compare only between sites with like neighbours, and to about 0.03 electron. A positive imbalance makes Vzz more positive, but uneven p orbitals, which aren't counted, often outweigh it.", "Where the asymmetry is near 1, Vzz's sign and axis say little.", "The remaining notes are on the crystal's structure and ground state.", "The crystal's relaxation began in space group I4/mmm with 11 atoms in the primitive cell, and didn't keep that symmetry.", "The crystal lies 26 meV per atom above another structure of this formula, one from the Materials Project in space group R-3c.", "The electrons with a U may settle in several states, and this is the lowest that a search found in this cell."]}, "run_times": {"this_property": ["r²SCAN+U single point with electric field gradients (22 atoms, 135 k-points, spin-polarised): 46 s on 16 vCPUs (Intel Xeon).", "r²SCAN+U single point (22 atoms, 135 k-points, spin-polarised): 75 s on 16 vCPUs (Intel Xeon).", "Together these used 32 vCPU-minutes."]}}